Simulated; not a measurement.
{"formula": "BaTiO3", "space_group": "P4mm", "property": "the elastic constants, and the bulk, shear and Young's moduli", "method": {"name": "small strains, starting from the crystal as relaxed in optB86b-vdW", "program": "VASP 6.6.1", "run_in": "optB86b-vdW", "as_run": ["VASP strained the relaxed crystal, in optB86b-vdW."], "in_general": "The cell is strained slightly along each independent direction, its atoms are relaxed, and the elastic constants are read from the stresses, in the ground state's own method and magnetic order. The moduli are Hill's means for a dense polycrystal at 0 K. They say how a perfect crystal gives at first, and nothing of when it yields or breaks. Our DFT code, VASP or ABINIT gives the forces and stresses, and our own scripts fit the constants to them. Outside our DFT code they also relax the atoms, and they correct VASP's stress for its cutoff."}, "notes": ["VASP strained the relaxed crystal, in optB86b-vdW."], "caution": "Some of these results are doubtful; see the notes after them.", "values": {"bulk_modulus_in_GPa": null, "shear_modulus_in_GPa": null, "Young's_modulus_in_GPa": null}, "structure": {"cell": {"a": 3.977, "c": 4.073}, "sites": [["Ba", "1a", 0, 0, 0], ["Ti", "1b", 0.5, 0.5, 0.4834], ["O", "1b", 0.5, 0.5, 0.0308], ["O", "2c", 0.5, 0, 0.5189]], "relaxed_in": "optB86b-vdW", "starting_structure": "a measured one from the Crystallography Open Database"}, "notes_on_the_results": {"notes": ["Stiffness: no reliable result. Two cells with opposite strains lie on average 0.55 meV per atom lower than they would if their stress were linear in the strain, so the stresses give no reliable elastic constants. That happens where the atoms are about to shift off their places, and any strain of that kind tips them.", "A linear fit to the stresses all the same gives, in GPa, C₁₁ = 290, C₁₂ = 105, C₁₃ = 87.8, C₃₃ = 140, C₄₄ = 88.6, C₆₆ = 124 (atoms relaxed under strains of about 1%, x along a and y in the plane of a and b). Hill's mean of those gives a bulk modulus of 133 GPa and a shear modulus of 84.7 GPa. These numbers may be far off, and don't count as results."]}, "run_times": {"this_calculation": ["The learned potential PET-OMat, finite-difference Hessian to precondition DFT's relaxation, 5 runs (5 atoms): 9 to 13 s each on 4 vCPUs (AMD EPYC), summing to 52 s.", "VASP, optB86b-vdW relaxation in a fixed cell for the elastic constants, 5 runs (5 atoms, 250 k-points): from 38 s (2 steps) to 3.5 min (10 steps) on 16 vCPUs (AMD EPYC), summing to 9.5 min.", "Together these used 2.6 vCPU-hours."]}}